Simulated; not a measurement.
{"material": "amorphous SiO₂/largely crystalline HfO₂ with an oxide layer of 75% Ho and 25% Ge", "family": "dipole layers between amorphous silica and largely crystalline hafnia", "design": {"dopant": "Ho", "codopant": "Ge", "share": 25}, "added_cations_1e14_per_cm2": {"Ge": 1.81, "Ho": 5.44}, "method": "Learned potentials made this structure. NEP89 quenched the two films, and PET-MAD relaxed them, and then, with every mass set to 25 u, melted the middle of the stack at 5000 K, held it at 3200 K for 4.5 ps, cooled it to 1400 K in 9 ps and then to 100 K, and relaxed it. r²SCAN in our DFT code at 500 eV (PAW, Γ point, dipole correction) then relaxed it for up to 12 steps, towards 0.12 eV/Å. Atoms tagged 0 stayed where the potentials put them, and those tagged 2 moved as one body. The undoped stacks' and crystalline oxides' values were calculated beforehand in our DFT code, with the same PAW files. A threshold shift is the vacuum step of a blank, which is the same stack with a layer of HfO₂, less this stack's. The learned potential is poor for open 4f shells, so it melted Y in place of Ho, and only the DFT relaxation tells the two apart. There Ho is trivalent, with its 4f electrons held in the core, so their levels are left out of the gap.", "check_against_measurements": "This method missed its check: for six elements, differences between mean shifts were 0.32 V off, where 0.25 was allowed and predicting no change gives 0.44. That supports a large change's direction, and not its size. The other quantities are unchecked. No measured shift was compared for Ge. No measured shift was compared for Ho.", "limits": "There is no silicon channel, gate metal or fixed charge, and the layer was put at the interface by hand. The potentials have no explicit long-range electrostatics. PET-MAD's energies favour large dipoles more than r²SCAN's do, so it probably exaggerates differences between layers. The slab's free faces can set its gap. The melt's height is fixed by an assumed volume for each oxide, which the added thickness mostly repeats.", "note": "This is one small glass. Its step scatters from glass to glass by 0.6 to 1.2 V, depending on the layer, so only the mean of many is a prediction. A state's shares are as our DFT code divides it among the atoms, and another division would give other shares.", "caution": "Some of these results are doubtful; see the notes after them.", "zero_of_the_shifts": "The blank only adds HfO₂ to HfO₂, which should shift nothing, yet its vacuum step lies 0.26 ± 0.05 V from that of the stack with no layer, for an unknown cause. So the zero of these shifts is unsure by about that much, and those from the blank were mostly more negative than the measured ones.", "threshold_shift_of_all_cells_V": {"mean": -0.332, "standard_error": 0.077, "cells": 127, "mean_from_the_stack_with_no_layer": -0.067}, "r2SCAN": {"vacuum_step_hafnia_less_silica_eV": -0.796, "slab_gap_eV": 4.146, "highest_filled_state_shares": {"Si": 0.0, "O": 0.95, "Hf": 0.04, "Ge": 0.0, "Ho": 0.0}, "lowest_empty_state_shares": {"Si": 0.02, "O": 0.62, "Hf": 0.16, "Ge": 0.05, "Ho": 0.15}, "threshold_shift_V": -0.82, "largest_force_left_eV_per_angstrom": 0.091, "dopants": {"Ge": {"effective_coordination_number": 3.88, "oxygen_bond_angstrom": 1.754, "share_of_its_oxygens_on_Si": 0.5, "share_of_its_oxygens_on_Hf": 0.38}, "Ho": {"effective_coordination_number": 5.11, "oxygen_bond_angstrom": 2.245, "share_of_its_oxygens_on_Si": 0.27, "share_of_its_oxygens_on_Hf": 0.73}}, "Si_O_Si_bridges": 43, "oxygens_on_one_Si": 10, "O_O_bonds": 0}, "structure_from_the_learned_potentials": {"cell_angstrom": [10.5, 10.5, 29.0], "elements": "Si O Si O O O O O O Si O O O O Si Si O Si O Si O O O O Si O Si Si O O Si O O Si Si Si O O O Si O Si O O O Si Si Si Si O O O O O O O O O O O Si Si O O Si O O Si O O O O Hf O O O O O O O O O O O Hf Hf Hf O Hf O O O O O Hf Hf O O Hf O Hf O O O Hf O O O O Hf Hf O O Hf O O O O Hf Hf O O Hf Hf O O Hf O O Hf O O O Hf Hf O O O Hf O Hf O Hf O O O Ge O Ho O Ho O Ho Ho O O O O O O Ge Ho O O Ho", "tags": "111010101100101011100001100001100000100110101101111001101110001000011100111121222112111212221112212122221211222122212111211211122111122112212222111111111111111111111", "positions_angstrom": [[4.653, 9.67, 13.737], [10.136, 0.943, 10.037], [5.688, 8.383, 11.433], [9.895, 1.526, 6.082], [3.951, 4.323, 12.515], [2.95, 8.216, 5.36], [5.312, 6.885, 12.154], [3.954, 6.67, 8.784], [8.231, 1.039, 12.039], [9.061, 0.178, 10.968], [7.539, 0.433, 5.313], [5.524, 9.154, 5.285], [1.22, 7.614, 11.734], [8.316, 4.594, 7.725], [0.913, 9.18, 12.19], [4.426, 3.384, 8.608], [3.766, 1.687, 12.071], [6.968, 5.297, 8.412], [1.77, 2.18, 10.509], [0.412, 2.685, 6.625], [1.203, 8.597, 7.271], [1.874, 0.763, 8.249], [1.94, 2.366, 6.208], [7.435, 5.566, 9.949], [8.473, 5.093, 11.098], [10.326, 4.081, 6.06], [7.068, 9.426, 5.755], [8.041, 10.284, 8.354], [0.317, 2.795, 8.254], [5.582, 8.398, 9.841], [2.201, 1.374, 11.877], [9.375, 7.399, 7.305], [2.1, 6.208, 6.854], [9.219, 7.242, 5.688], [4.06, 9.236, 6.014], [2.875, 1.327, 7.059], [1.363, 1.695, 13.199], [3.12, 4.274, 8.279], [8.546, 5.795, 5.363], [7.747, 2.573, 12.368], [4.215, 8.207, 14.273], [1.636, 7.568, 6.081], [1.047, 9.257, 13.831], [5.764, 4.244, 8.254], [8.507, 3.49, 11.232], [4.599, 3.057, 11.793], [8.265, 1.59, 6.19], [5.114, 7.72, 8.437], [0.55, 6.816, 10.446], [4.604, 3.134, 10.168], [7.898, 10.11, 9.945], [0.289, 7.352, 5.155], [3.415, 0.221, 6.015], [9.926, 5.767, 10.901], [6.354, 6.756, 7.882], [9.588, 9.929, 8.019], [9.553, 7.909, 15.346], [7.214, 8.389, 12.105], [9.861, 9.56, 11.852], [7.849, 1.303, 7.769], [10.303, 8.498, 8.068], [2.657, 5.803, 8.329], [1.595, 6.018, 9.533], [7.112, 9.356, 7.387], [8.732, 4.411, 6.181], [4.313, 8.902, 7.566], [8.168, 8.371, 5.154], [0.89, 1.648, 9.265], [4.784, 9.533, 12.103], [10.432, 8.04, 9.594], [4.19, 2.051, 7.705], [7.878, 3.098, 5.689], [0.224, 4.448, 18.364], [0.658, 3.029, 19.759], [0.523, 5.646, 20.101], [8.785, 4.634, 15.791], [0.677, 4.175, 23.846], [4.216, 3.121, 19.219], [4.178, 4.175, 23.846], [0.678, 9.424, 23.846], [9.43, 1.766, 21.836], [4.129, 0.74, 20.242], [9.572, 6.08, 17.918], [7.678, 9.423, 23.845], [7.405, 9.816, 18.519], [5.289, 0.929, 15.937], [5.956, 6.793, 19.476], [4.179, 9.424, 23.846], [8.799, 2.592, 15.725], [5.929, 9.741, 22.026], [5.926, 1.768, 21.836], [9.429, 9.74, 22.025], [1.2, 9.301, 16.448], [0.222, 8.188, 19.248], [4.077, 10.023, 18.598], [2.427, 8.273, 23.417], [4.175, 6.983, 23.784], [9.738, 2.809, 17.656], [9.429, 3.024, 23.418], [7.296, 1.347, 16.006], [4.179, 5.608, 22.316], [7.68, 4.174, 23.846], [7.681, 6.982, 23.786], [4.18, 1.734, 23.793], [9.305, 6.918, 19.782], [2.428, 4.493, 22.028], [7.858, 8.224, 19.533], [9.918, 0.97, 15.309], [9.429, 4.488, 22.024], [5.929, 3.023, 23.419], [9.429, 8.273, 23.417], [7.601, 0.587, 20.2], [0.678, 6.982, 23.79], [4.18, 0.362, 22.32], [2.422, 7.019, 21.832], [4.324, 5.848, 20.281], [0.679, 1.733, 23.792], [1.679, 6.659, 14.868], [8.336, 6.406, 16.303], [0.821, 9.841, 18.481], [2.43, 1.771, 21.838], [5.846, 0.845, 18.17], [9.347, 1.799, 19.577], [2.428, 3.025, 23.421], [0.712, 0.549, 20.165], [2.595, 8.858, 19.044], [2.481, 2.091, 19.76], [5.93, 4.491, 22.028], [5.929, 7.017, 21.834], [5.964, 2.137, 19.77], [7.615, 5.758, 20.208], [4.482, 5.661, 15.402], [4.27, 6.66, 17.994], [7.68, 0.358, 22.319], [0.678, 5.61, 22.316], [2.369, 0.894, 18.137], [6.76, 6.34, 17.535], [7.678, 1.732, 23.788], [0.68, 0.361, 22.319], [2.022, 4.832, 17.822], [7.681, 5.608, 22.317], [9.432, 7.016, 21.834], [5.928, 8.274, 23.416], [2.43, 9.745, 22.029], [4.251, 2.523, 16.169], [7.365, 8.982, 16.704], [6.918, 6.876, 13.023], [6.147, 2.752, 12.256], [5.227, 7.612, 16.239], [5.548, 8.78, 19.099], [2.489, 6.729, 19.446], [7.004, 7.076, 14.727], [8.255, 9.913, 14.988], [3.492, 6.128, 13.63], [4.429, 9.745, 16.675], [7.689, 2.989, 19.453], [1.949, 10.243, 11.566], [9.339, 0.137, 18.306], [6.115, 10.126, 14.359], [3.748, 0.342, 14.398], [0.807, 8.064, 15.224], [1.628, 0.707, 15.036], [8.26, 2.861, 13.839], [7.938, 5.587, 12.559], [4.069, 4.483, 17.146]]}, "structure_after_r2SCAN": {"cell_angstrom": [10.5, 10.5, 29.0], "elements": "Si O Si O O O O O O Si O O O O Si Si O Si O Si O O O O Si O Si Si O O Si O O Si Si Si O O O Si O Si O O O Si Si Si Si O O O O O O O O O O O Si Si O O Si O O Si O O O O Hf O O O O O O O O O O O Hf Hf Hf O Hf O O O O O Hf Hf O O Hf O Hf O O O Hf O O O O Hf Hf O O Hf O O O O Hf Hf O O Hf Hf O O Hf O O Hf O O O Hf Hf O O O Hf O Hf O Hf O O O Ge O Ho O Ho O Ho Ho O O O O O O Ge Ho O O Ho", "tags": "111010101100101011100001100001100000100110101101111001101110001000011100111121222112111212221112212122221211222122212111211211122111122112212222111111111111111111111", "positions_angstrom": [[4.6, 9.614, 13.704], [10.129, 0.931, 10.022], [5.665, 8.357, 11.415], [9.895, 1.526, 6.082], [3.946, 4.304, 12.488], [2.95, 8.216, 5.36], [5.277, 6.848, 12.099], [3.954, 6.67, 8.784], [8.21, 1.018, 12.003], [9.056, 0.16, 10.949], [7.539, 0.433, 5.313], [5.524, 9.154, 5.285], [1.226, 7.607, 11.693], [8.316, 4.594, 7.725], [0.905, 9.164, 12.152], [4.426, 3.384, 8.608], [3.752, 1.667, 12.064], [6.965, 5.3, 8.404], [1.749, 2.178, 10.521], [0.412, 2.685, 6.625], [1.203, 8.597, 7.271], [1.874, 0.763, 8.249], [1.94, 2.366, 6.208], [7.45, 5.595, 9.928], [8.47, 5.075, 11.073], [10.326, 4.081, 6.06], [7.068, 9.426, 5.755], [8.041, 10.284, 8.354], [0.317, 2.795, 8.254], [5.595, 8.388, 9.822], [2.187, 1.349, 11.875], [9.375, 7.399, 7.305], [2.1, 6.208, 6.854], [9.219, 7.242, 5.688], [4.06, 9.236, 6.014], [2.875, 1.327, 7.059], [1.344, 1.624, 13.202], [3.12, 4.274, 8.279], [8.546, 5.795, 5.363], [7.739, 2.554, 12.312], [4.164, 8.14, 14.214], [1.636, 7.568, 6.081], [1.035, 9.216, 13.789], [5.764, 4.244, 8.254], [8.48, 3.469, 11.16], [4.591, 3.032, 11.78], [8.265, 1.59, 6.19], [5.115, 7.714, 8.426], [0.534, 6.797, 10.432], [4.602, 3.102, 10.157], [7.892, 10.084, 9.936], [0.289, 7.352, 5.155], [3.415, 0.221, 6.015], [9.94, 5.732, 10.919], [6.347, 6.749, 7.854], [9.588, 9.929, 8.019], [9.474, 7.84, 15.24], [7.182, 8.356, 12.107], [9.851, 9.539, 11.829], [7.849, 1.303, 7.769], [10.303, 8.498, 8.068], [2.657, 5.803, 8.329], [1.575, 6.01, 9.508], [7.112, 9.356, 7.387], [8.732, 4.411, 6.181], [4.313, 8.902, 7.566], [8.168, 8.371, 5.154], [0.887, 1.645, 9.266], [4.741, 9.497, 12.069], [10.399, 8.018, 9.588], [4.19, 2.051, 7.705], [7.878, 3.098, 5.689], [0.204, 4.352, 18.282], [0.604, 2.909, 19.659], [0.461, 5.519, 20.006], [8.619, 4.546, 15.739], [0.595, 4.032, 23.744], [4.137, 2.992, 19.147], [4.096, 4.032, 23.744], [0.596, 9.281, 23.744], [9.348, 1.623, 21.734], [4.057, 0.601, 20.137], [9.527, 5.965, 17.819], [7.596, 9.28, 23.743], [7.332, 9.697, 18.452], [5.244, 0.867, 15.899], [5.884, 6.697, 19.402], [4.097, 9.28, 23.744], [8.757, 2.498, 15.651], [5.847, 9.598, 21.924], [5.845, 1.625, 21.735], [9.347, 9.597, 21.923], [1.119, 9.196, 16.374], [0.134, 8.07, 19.17], [3.985, 9.89, 18.493], [2.345, 8.13, 23.315], [4.093, 6.84, 23.682], [9.71, 2.723, 17.557], [9.347, 2.881, 23.317], [7.254, 1.275, 15.912], [4.097, 5.466, 22.214], [7.598, 4.031, 23.745], [7.599, 6.839, 23.684], [4.098, 1.591, 23.691], [9.226, 6.784, 19.685], [2.346, 4.35, 21.926], [7.788, 8.103, 19.46], [9.858, 0.859, 15.225], [9.347, 4.345, 21.922], [5.847, 2.88, 23.318], [9.347, 8.13, 23.315], [7.516, 0.475, 20.104], [0.596, 6.839, 23.688], [4.098, 0.218, 22.218], [2.341, 6.876, 21.73], [4.248, 5.72, 20.17], [0.597, 1.59, 23.69], [1.589, 6.576, 14.76], [8.26, 6.322, 16.239], [0.736, 9.714, 18.405], [2.348, 1.628, 21.736], [5.771, 0.727, 18.064], [9.281, 1.696, 19.474], [2.346, 2.882, 23.319], [0.648, 0.427, 20.068], [2.512, 8.731, 18.967], [2.412, 1.955, 19.666], [5.848, 4.348, 21.926], [5.847, 6.874, 21.732], [5.883, 2.005, 19.678], [7.536, 5.631, 20.105], [4.397, 5.613, 15.351], [4.183, 6.602, 17.911], [7.598, 0.216, 22.217], [0.596, 5.467, 22.214], [2.298, 0.765, 18.021], [6.673, 6.259, 17.46], [7.596, 1.589, 23.686], [0.598, 0.218, 22.218], [1.995, 4.76, 17.737], [7.599, 5.465, 22.215], [9.35, 6.873, 21.732], [5.846, 8.131, 23.314], [2.348, 9.602, 21.927], [4.261, 2.486, 16.144], [7.31, 8.899, 16.624], [6.869, 6.822, 12.982], [6.139, 2.729, 12.233], [5.167, 7.542, 16.179], [5.482, 8.681, 19.013], [2.424, 6.618, 19.366], [6.912, 6.992, 14.686], [8.196, 9.837, 14.92], [3.43, 6.09, 13.591], [4.367, 9.64, 16.583], [7.607, 2.856, 19.329], [1.938, 10.225, 11.522], [9.267, 0.042, 18.222], [6.062, 10.066, 14.315], [3.68, 0.275, 14.362], [0.729, 7.985, 15.129], [1.568, 0.608, 15.032], [8.29, 2.845, 13.764], [7.917, 5.556, 12.527], [4.043, 4.449, 17.101]]}, "notes_on_the_results": {"known_limit": "Where our DFT code holds a lanthanide's 4f shell in the core, it uses pslibrary's PAW files with an added f projector. That projector was set by agreement with VASP, so a repeat in VASP isn't wholly independent. "}, "run_times": ["melt and quench of 2 cells with the learned potential PET-MAD, 64 runs (165 atoms): 2,125 to 6,753 s each on 4 vCPUs (AMD EPYC, Intel Xeon).", "r²SCAN relaxation in our DFT code, 128 runs (165 atoms): 125 to 867 s each on 16 vCPUs (AMD EPYC, Intel Xeon).", "HSE06 single point in our DFT code, 4 runs (165 atoms): 452 to 1,089 s each on 16 vCPUs (AMD EPYC, Intel Xeon)."]}